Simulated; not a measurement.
{"formula": "V11Ir", "space_group": "Immm", "property": "Mössbauer parameters", "of": {"nucleus": "193Ir"}, "method": {"name": "r²SCAN", "program": "dft", "known_error": "These runs use's own PAW data, which differ from the ground state's."}, "notes": ["Spin–orbit coupling is left out, which can move the gradients at and beside Ir. In our tests it moved some heavy elements' by next to nothing, and Bi's in Bi₂Se₃ by over half."], "caution": "Some of these results are doubtful; see the notes after them.", "values": {"sites": {"Ir": {"isomer_shift_mm_per_s": 2.15, "quadrupole_splitting_mm_per_s": 0.16}}}, "structure": {"cell": {"a": 4.243, "b": 5.963, "c": 12.542}, "sites": [["V", "2a", 0, 0, 0], ["V", "4h", 0, 0.2542, 0.5], ["V", "4i", 0, 0, 0.3315], ["V", "4j", 0.5, 0, 0.1653], ["V", "8l", 0, 0.2477, 0.1682], ["Ir", "2d", 0.5, 0, 0.5]], "relaxed_in": "r²SCAN", "starting_structure": "a guess, made by putting other elements into another crystal's structure, and relaxing or resizing it with learned potentials"}, "ground_state": {"method": "r²SCAN", "program": "dft", "energy_above_hull_meV_per_atom": null, "magnetic_order": "none"}, "notes_on_the_results": {"notes": ["The parameters are for atoms at rest. Velocities are for the γ ray of 73 keV. The splitting has the sign of eQVzz, for the ground level's tabulated quadrupole moment Q of +751 mb (Stone, IAEA, INDC(NDS)-0833, 2021).", "At Ir, a coarser mesh of k-points changes the quadrupole splitting by 0.09 mm/s.", "So its gradient, in 10²¹ V/m², isn't given as a value: Vzz = +1.03 along c and η = 0.36.", "By Löwdin's projections in the DFT code, Ir's d orbitals hold 7.89 electrons, and dxy + dx²−y² − (dxz + dyz)/2 − dz² is −0.01, with z along the axis of Vzz. These counts move charge from anions to cations, so they compare only between sites with like neighbours, and to about 0.03 electron. A positive imbalance makes Vzz more positive, but uneven p orbitals, which aren't counted, often outweigh it.", "The isomer shift is against Ir metal, from the density at the nucleus by a straight line that is fitted to the measured shifts of 7 sites. So few sites make the known error itself unsure, and five of them are complex ions, which we calculated in salts of our own choice.", "The remaining notes are on the crystal's structure and ground state.", "We don't give the energy above the hull, which is in doubt."]}, "run_times": {"this_property": ["r²SCAN single point with electric field gradients (12 atoms, 1,125 k-points): 1.8 min on 4 vCPUs (Intel Xeon).", "r²SCAN single point with electric field gradients on a coarser k-mesh as a check (12 atoms, 540 k-points): 37 s on 4 vCPUs (Intel Xeon).", "r²SCAN single point (12 atoms, 540 k-points): 42 s on 4 vCPUs (AMD EPYC).", "Together these used 13 vCPU-minutes."]}}